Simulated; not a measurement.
{"formula": "Ca2Pd3PtSb4", "space_group": "P-4m2", "property": "plasma frequency and Fermi velocity", "method": {"name": "r²SCAN", "program": "The DFT code and BoltzTraP2 26.3.1", "known_error": "In our tests on 28 metals, its plasma frequencies missed the measured ones by 13% in the median and were mostly too high, most of all in the magnets Fe and FeSn, at 1.7 and 2.6 times the measured."}, "notes": ["BoltzTraP2 interpolated the bands from 228 irreducible k-points. The sums over the Fermi surface are at 300 K, without spin–orbit coupling. The plasma frequency is Drude's, unscreened. All electrons are taken to have one mean free path λ, which isn't calculated. Correlations that make electrons heavier are left out."], "structure": {"cell": {"a": 4.574, "c": 10.819}, "sites": [["Ca", "2g", 0, 0.5, 0.2326], ["Pd", "1a", 0, 0, 0], ["Pd", "2g", 0, 0.5, 0.6325], ["Pt", "1b", 0.5, 0.5, 0], ["Sb", "1c", 0.5, 0.5, 0.5], ["Sb", "1d", 0, 0, 0.5], ["Sb", "2g", 0, 0.5, 0.8711]], "relaxed_in": "r²SCAN", "starting_structure": "a calculated one from the Alexandria database"}, "values": {"plasma_frequency_eV": 4.04, "rms_fermi_velocity_1e5_m_per_s": 6.12, "resistivity_times_mean_free_path_1e-16_ohm_m2": 19.6, "lowest_plasma_frequency_eV": 3.39, "highest_plasma_frequency_eV": 4.32, "resistivity_times_mean_free_path_along_best_axis_1e-16_ohm_m2": 17.0, "resistivity_times_mean_free_path_along_worst_axis_1e-16_ohm_m2": 27.9}, "ground_state": {"method": "r²SCAN", "program": "dft", "energy_above_hull_meV_per_atom": 68, "magnetic_order": "none"}, "notes_on_the_results": {"notes": ["The plasma frequency is 4.32 eV in the ab plane and 3.39 along c, with a root mean square of 4.04. On their own k-mesh, these sums have 0.38 states per eV and atom at the Fermi level.", "The resistivity times λ is 17.0 × 10⁻¹⁶ Ω m² in the ab plane and 27.9 along c, with a harmonic mean of 19.6."]}, "run_times": {"this_property": ["r²SCAN single point with band energies (10 atoms, 196 k-points, bands at 40 k-points): 42 s on 4 vCPUs (AMD EPYC).", "r²SCAN single point with band energies, 4 runs (10 atoms, 196 k-points): from 13 s (bands at 105 k-points) to 79 s (bands at 320 k-points) on 16 vCPUs, summing to 2.7 min.", "BoltzTraP2, band interpolation and Boltzmann transport, 3 runs (10 atoms, 5 bands): from 5 s (40 irreducible k-points) to 6 s (228 irreducible k-points) on 4 vCPUs (Intel Xeon), summing to 16 s.", "Together these used 47 vCPU-minutes."]}}